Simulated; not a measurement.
{"material": "amorphous SiO₂/largely crystalline HfO₂ with an oxide layer of 75% Mg and 25% Sr", "family": "dipole layers between amorphous silica and largely crystalline hafnia", "design": {"dopant": "Sr", "codopant": "Mg", "share": 75}, "added_cations_1e14_per_cm2": {"Mg": 5.44, "Sr": 1.81}, "method": "Learned potentials made this structure. NEP89 quenched the two films, and PET-MAD relaxed them, and then, with every mass set to 25 u, melted the middle of the stack at 5000 K, held it at 3200 K for 4.5 ps, cooled it to 1400 K in 9 ps and then to 100 K, and relaxed it. r²SCAN at 500 eV (PAW, Γ point, dipole correction) then relaxed it for up to 12 steps, towards 0.12 eV/Å. Atoms tagged 0 stayed where the potentials put them, and those tagged 2 moved as one body. The undoped stacks' and crystalline oxides' values were calculated beforehand in the DFT code, with the same PAW files. A threshold shift is the vacuum step of a blank, which is the same stack with a layer of HfO₂, less this stack's.", "check_against_measurements": "This method missed its check: for six elements, differences between mean shifts were 0.32 V off, where 0.25 was allowed and predicting no change gives 0.44. That supports a large change's direction, and not its size. The other quantities are unchecked. Measured with Sr alone, in other stacks: the most negative of five caps of unknown dose (Kirsch et al., Applied Physics Letters, 2008), whose shifts were 0.25 to 0.6 V in size (Sivasubramani et al., VLSI Symposium 2007).", "limits": "There is no silicon channel, gate metal or fixed charge, and the layer was put at the interface by hand. The potentials have no explicit long-range electrostatics. PET-MAD's energies favour large dipoles more than r²SCAN's do, so it probably exaggerates differences between layers. The slab's free faces can set its gap. The melt's height is fixed by an assumed volume for each oxide, which the added thickness mostly repeats.", "note": "This is one small glass. Its step scatters from glass to glass by 0.6 to 1.2 V, depending on the layer, so only the mean of many is a prediction. A state's shares are as the DFT code divides it among the atoms, and another division would give other shares.", "zero_of_the_shifts": "The blank only adds HfO₂ to HfO₂, which should shift nothing, yet its vacuum step lies 0.26 ± 0.05 V from that of the stack with no layer, for an unknown cause. So the zero of these shifts is unsure by about that much, and those from the blank were mostly more negative than the measured ones.", "threshold_shift_of_all_cells_V": {"mean": -0.595, "standard_error": 0.08, "cells": 128, "mean_from_the_stack_with_no_layer": -0.33}, "r2SCAN": {"vacuum_step_hafnia_less_silica_eV": -1.264, "slab_gap_eV": 4.031, "highest_filled_state_shares": {"O": 0.94, "Si": 0.05, "Hf": 0.0, "Sr": 0.0, "Mg": 0.01}, "lowest_empty_state_shares": {"O": 0.4, "Si": 0.0, "Hf": 0.6, "Sr": 0.0, "Mg": 0.0}, "threshold_shift_V": -0.432, "largest_force_left_eV_per_angstrom": 0.622, "dopants": {"Mg": {"effective_coordination_number": 4.03, "oxygen_bond_angstrom": 2.011, "share_of_its_oxygens_on_Si": 0.59, "share_of_its_oxygens_on_Hf": 0.5}, "Sr": {"effective_coordination_number": 5.55, "oxygen_bond_angstrom": 2.602, "share_of_its_oxygens_on_Si": 0.82, "share_of_its_oxygens_on_Hf": 0.36}}, "Si_O_Si_bridges": 39, "oxygens_on_one_Si": 18, "O_O_bonds": 0}, "structure_from_the_learned_potentials": {"cell_angstrom": [10.5, 10.5, 28.0], "elements": "O O O O O Si Si O O O O O O O Si O O Si O O O Si Si Si Si O O Si O O O Si O Si O O O O O O O Si O O O Si O Si O O Si Si O O Si O Si O O Si Si O O O Si O Si O O Si O Si O O O O Hf Hf O Hf Hf O O O O O O O O Hf O O Hf Hf O Hf O Hf Hf O O O Hf O Hf Hf O Hf O Hf O O O O Hf O Hf Hf O Hf O Hf O Hf O O O O O O O O O O O O O O O Hf Hf Hf O O Sr O Mg O O O Mg O Mg Mg O Mg Sr Mg O O", "tags": "0001000011000001111000010111010011111001001001101011111011010011100111102112122122111112222121222111112112221121221212221112111222121122212121121111111111111111", "positions_angstrom": [[8.595, 2.858, 5.062], [7.49, 2.323, 7.372], [4.572, 2.184, 7.657], [6.535, 7.478, 10.641], [8.938, 7.068, 8.313], [7.246, 3.088, 5.963], [4.482, 1.883, 6.067], [7.182, 4.684, 6.246], [6.282, 2.298, 9.703], [4.917, 0.142, 9.205], [0.291, 10.341, 7.727], [3.583, 8.041, 5.61], [9.866, 8.601, 6.02], [5.073, 6.066, 6.174], [10.054, 2.414, 5.664], [0.246, 4.311, 11.344], [0.04, 7.318, 10.772], [4.92, 1.776, 9.181], [3.622, 2.24, 10.103], [5.875, 2.416, 5.383], [7.478, 7.368, 6.212], [3.532, 6.531, 6.214], [8.811, 2.454, 8.294], [5.158, 8.089, 11.207], [6.568, 6.095, 6.749], [9.029, 3.414, 9.582], [2.467, 10.414, 10.177], [2.266, 1.514, 10.614], [2.935, 6.519, 7.735], [3.066, 5.299, 10.091], [10.207, 0.818, 5.326], [3.209, 9.513, 6.198], [0.932, 2.15, 9.918], [10.022, 8.679, 11.512], [8.312, 3.608, 15.286], [9.293, 5.918, 14.054], [8.839, 1.086, 9.138], [2.65, 5.409, 5.4], [6.499, 6.269, 8.37], [4.173, 4.296, 12.231], [4.184, 0.282, 5.822], [2.167, 3.931, 5.942], [0.703, 5.708, 8.909], [8.343, 9.506, 7.839], [10.048, 2.59, 7.274], [6.981, 6.074, 9.946], [6.296, 2.581, 12.379], [9.527, 10.202, 8.736], [6.292, 4.839, 10.786], [0.786, 3.398, 5.238], [3.31, 5.64, 11.704], [10.197, 0.235, 15.94], [9.741, 9.584, 10.192], [4.063, 8.34, 10.015], [9.898, 6.425, 9.54], [2.064, 4.099, 7.576], [3.634, 9.688, 9.268], [4.325, 6.913, 11.996], [1.741, 9.798, 5.602], [10.253, 2.998, 10.69], [8.673, 8.107, 7.044], [3.147, 9.31, 7.8], [8.831, 8.371, 12.558], [5.278, 9.428, 12.094], [4.81, 0.629, 15.355], [3.262, 2.797, 5.537], [2.335, 5.307, 8.647], [8.554, 5.8, 10.246], [0.559, 9.477, 12.483], [5.815, 4.132, 12.187], [4.05, 0.934, 13.948], [0.245, 10.005, 6.136], [3.915, 2.736, 22.871], [7.964, 3.239, 18.484], [0.022, 6.398, 19.142], [1.473, 2.735, 22.932], [7.401, 1.398, 19.089], [2.623, 4.484, 22.506], [9.123, 7.984, 20.917], [9.248, 7.87, 14.471], [0.034, 6.234, 21.407], [9.164, 9.74, 22.868], [5.425, 6.26, 19.243], [0.812, 9.967, 16.834], [0.111, 7.417, 16.08], [2.948, 0.546, 18.552], [0.187, 9.782, 19.252], [9.163, 2.739, 22.87], [6.722, 2.737, 22.925], [2.622, 0.984, 22.505], [6.402, 0.987, 21.107], [7.525, 7.47, 15.241], [7.869, 4.486, 22.499], [6.286, 4.497, 18.533], [1.473, 9.733, 22.93], [0.036, 2.736, 21.401], [9.125, 0.993, 20.914], [10.103, 3.095, 15.747], [0.917, 1.038, 18.445], [2.939, 7.652, 17.902], [9.44, 2.009, 11.731], [9.054, 9.753, 15.402], [2.622, 7.983, 22.508], [0.81, 4.102, 14.565], [7.452, 5.366, 14.98], [5.284, 6.237, 21.397], [6.398, 4.487, 21.108], [7.869, 7.986, 22.5], [6.272, 0.149, 14.866], [3.72, 2.404, 17.855], [3.875, 0.987, 20.92], [6.141, 5.222, 16.634], [6.722, 6.237, 22.923], [3.915, 9.739, 22.877], [6.843, 7.772, 18.882], [3.874, 7.99, 20.92], [4.195, 6.218, 17.181], [7.872, 0.987, 22.497], [1.151, 0.986, 21.116], [0.038, 9.734, 21.401], [3.044, 5.629, 15.787], [9.558, 4.602, 18.819], [10.372, 4.609, 17.025], [5.285, 2.736, 21.398], [0.062, 2.738, 19.298], [7.856, 5.825, 18.766], [9.788, 1.398, 17.062], [1.149, 4.487, 21.12], [1.475, 6.234, 22.938], [3.918, 6.237, 22.874], [8.489, 8.394, 17.919], [6.723, 9.737, 22.925], [5.596, 7.984, 17.289], [4.148, 4.356, 18.058], [9.12, 4.492, 20.915], [3.871, 4.49, 20.918], [9.164, 6.236, 22.879], [4.686, 2.05, 16.201], [1.15, 7.981, 21.119], [3.988, 9.295, 18.066], [5.284, 9.737, 21.402], [10.427, 8.125, 18.003], [7.139, 0.351, 17.616], [6.4, 7.988, 21.108], [2.898, 9.536, 12.862], [4.069, 9.978, 16.215], [5.794, 0.655, 12.951], [5.585, 9.513, 19.327], [6.339, 4.999, 13.457], [2.091, 5.858, 12.679], [0.302, 5.189, 12.957], [1.886, 2.45, 17.161], [7.188, 9.428, 16.189], [1.109, 5.7, 15.855], [2.002, 1.504, 12.206], [7.661, 2.325, 10.92], [3.043, 3.304, 14.207], [0.198, 0.932, 12.774], [0.166, 1.226, 14.722], [5.611, 2.505, 19.164]]}, "structure_after_r2SCAN": {"cell_angstrom": [10.5, 10.5, 28.0], "elements": "O O O O O Si Si O O O O O O O Si O O Si O O O Si Si Si Si O O Si O O O Si O Si O O O O O O O Si O O O Si O Si O O Si Si O O Si O Si O O Si Si O O O Si O Si O O Si O Si O O O O Hf Hf O Hf Hf O O O O O O O O Hf O O Hf Hf O Hf O Hf Hf O O O Hf O Hf Hf O Hf O Hf O O O O Hf O Hf Hf O Hf O Hf O Hf O O O O O O O O O O O O O O O Hf Hf Hf O O Sr O Mg O O O Mg O Mg Mg O Mg Sr Mg O O", "tags": "0001000011000001111000010111010011111001001001101011111011010011100111102112122122111112222121222111112112221121221212221112111222121122212121121111111111111111", "positions_angstrom": [[8.595, 2.858, 5.062], [7.49, 2.323, 7.372], [4.572, 2.184, 7.657], [6.702, 7.458, 10.64], [8.938, 7.068, 8.313], [7.246, 3.088, 5.963], [4.482, 1.883, 6.067], [7.182, 4.684, 6.246], [6.298, 2.246, 9.732], [4.99, 0.094, 9.143], [0.291, 10.341, 7.727], [3.583, 8.041, 5.61], [9.866, 8.601, 6.02], [5.073, 6.066, 6.174], [10.054, 2.414, 5.664], [0.488, 4.088, 11.391], [-0.141, 7.235, 10.842], [4.945, 1.724, 9.17], [3.629, 2.089, 10.126], [5.875, 2.416, 5.383], [7.478, 7.368, 6.212], [3.532, 6.531, 6.214], [8.811, 2.454, 8.294], [5.292, 8.082, 11.098], [6.568, 6.095, 6.749], [9.129, 3.369, 9.6], [2.553, 10.212, 10.176], [2.27, 1.294, 10.547], [2.935, 6.519, 7.735], [3.116, 5.287, 10.059], [10.207, 0.818, 5.326], [3.209, 9.513, 6.198], [0.947, 1.95, 9.834], [9.97, 8.684, 11.479], [8.57, 4.005, 15.169], [9.448, 6.282, 13.793], [8.814, 1.068, 9.119], [2.65, 5.409, 5.4], [6.499, 6.269, 8.37], [4.102, 4.431, 12.302], [4.184, 0.282, 5.822], [2.167, 3.931, 5.942], [0.715, 5.721, 8.956], [8.343, 9.506, 7.839], [10.048, 2.59, 7.274], [6.988, 6.031, 9.92], [6.209, 2.692, 12.374], [9.527, 10.202, 8.736], [6.207, 4.837, 10.725], [0.786, 3.398, 5.238], [3.335, 5.768, 11.632], [10.32, 0.596, 15.767], [9.98, 9.619, 10.158], [4.297, 8.204, 9.806], [9.857, 6.387, 9.516], [2.064, 4.099, 7.576], [3.744, 9.595, 9.237], [4.452, 6.943, 11.927], [1.741, 9.798, 5.602], [10.355, 2.851, 10.676], [8.673, 8.107, 7.044], [3.147, 9.31, 7.8], [8.644, 8.715, 12.391], [5.272, 9.411, 11.973], [4.815, 0.747, 15.106], [3.262, 2.797, 5.537], [2.335, 5.307, 8.647], [8.548, 5.649, 10.169], [0.542, 9.221, 12.646], [5.756, 4.243, 12.197], [3.964, 0.746, 13.723], [0.245, 10.005, 6.136], [4.082, 3.133, 22.632], [8.073, 3.625, 18.289], [0.15, 6.787, 18.934], [1.64, 3.132, 22.692], [7.433, 1.762, 18.777], [2.79, 4.882, 22.266], [9.29, 8.382, 20.678], [9.385, 8.224, 14.254], [0.201, 6.631, 21.168], [9.331, 10.137, 22.628], [5.58, 6.628, 19.019], [0.935, 10.313, 16.64], [0.252, 7.804, 15.86], [3.086, 1.006, 18.308], [0.369, 10.155, 19.04], [9.33, 3.136, 22.63], [6.889, 3.134, 22.685], [2.789, 1.382, 22.265], [6.57, 1.384, 20.867], [7.699, 7.786, 15.089], [8.036, 4.884, 22.259], [6.388, 4.89, 18.244], [1.64, 10.13, 22.691], [0.203, 3.134, 21.162], [9.292, 1.39, 20.674], [10.371, 3.478, 15.61], [1.044, 1.422, 18.257], [3.088, 8.06, 17.871], [9.448, 1.934, 11.703], [9.192, 10.149, 15.129], [2.789, 8.381, 22.268], [1.032, 4.468, 14.377], [7.623, 5.689, 14.764], [5.451, 6.634, 21.158], [6.566, 4.884, 20.868], [8.036, 8.383, 22.26], [6.292, 0.329, 14.622], [3.806, 2.806, 17.464], [4.042, 1.384, 20.68], [6.307, 5.617, 16.378], [6.89, 6.634, 22.683], [4.083, 10.136, 22.637], [7.031, 8.139, 18.668], [4.041, 8.388, 20.681], [4.333, 6.725, 16.932], [8.039, 1.384, 22.257], [1.318, 1.383, 20.876], [0.205, 10.132, 21.161], [3.182, 6.661, 15.411], [9.683, 4.998, 18.583], [10.602, 5.03, 16.838], [5.452, 3.134, 21.159], [0.237, 3.146, 19.059], [7.992, 6.218, 18.49], [9.895, 1.742, 16.885], [1.316, 4.884, 20.88], [1.642, 6.631, 22.698], [4.085, 6.634, 22.634], [8.656, 8.816, 17.714], [6.89, 10.135, 22.686], [5.75, 8.378, 17.122], [4.235, 4.764, 17.611], [9.287, 4.89, 20.675], [4.038, 4.888, 20.678], [9.331, 6.633, 22.639], [4.625, 2.259, 15.78], [1.318, 8.378, 20.879], [4.124, 9.696, 18.002], [5.451, 10.135, 21.162], [10.602, 8.504, 17.787], [7.225, 0.781, 17.26], [6.567, 8.385, 20.869], [2.977, 8.812, 13.134], [4.144, 10.188, 16.114], [5.705, 0.672, 12.7], [5.824, 9.974, 19.105], [6.442, 5.174, 13.327], [2.079, 6.359, 12.407], [0.381, 5.438, 12.694], [1.938, 2.811, 16.839], [7.315, 9.747, 15.951], [1.29, 6.119, 15.554], [1.898, 1.321, 12.104], [7.665, 2.504, 10.967], [2.818, 2.907, 13.812], [0.15, 0.776, 12.746], [0.386, 1.563, 14.565], [5.667, 2.896, 18.843]]}, "run_times": ["melt and quench of 2 cells with the learned potential PET-MAD, 64 runs (160 atoms): 2,382 to 5,599 s each on 4 vCPUs (AMD EPYC, Intel Xeon).", "r²SCAN relaxation, 128 runs (160 atoms): 110 to 929 s each on 16 vCPUs (AMD EPYC, Intel Xeon).", "HSE06 single point, 4 runs (160 atoms): 426 to 671 s each on 16 vCPUs (AMD EPYC)."]}